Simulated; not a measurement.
{"formula": "Rb2HgCl2F2", "space_group": "I4/mmm", "property": "refractive index and optical absorption", "method": {"name": "r²SCAN+rVV10 by independent particles, moved to HSE06's gap, without excitons, local fields, phonons or spin–orbit coupling", "program": "dft", "known_error": "In our tests on 54 crystals with direct gaps over 1.2 eV, it missed the refractive index measured below the gap by 3% on average, while Abbe numbers were about a quarter too high, and absorption near the edge was often only half the measured."}, "notes": ["If p, d or f levels of Hg form a band edge, spin–orbit coupling mixes them, which can brighten a weak or forbidden transition, though not one that parity forbids, and can shrink the spread between polarisations.", "The onsets share the error of HSE06's gap. In our tests on 150 semiconductors to which it gave 1 to 4 eV, HSE06 missed the measured gap by 0.3 eV on average, and was up to about 1 eV too narrow in ionic ones.", "The remaining notes are on the crystal's structure and ground state.", "The gap of a halide in r²SCAN+rVV10 is typically 25 to 35% too narrow, by our tests."], "values": {"refractive_index_at_long_wavelengths": 1.67, "electronic_permittivity": 2.8, "refractive_index_at_589_nm": 1.7, "refractive_index_at_589_nm_by_polarisation": {"across c": 1.66, "along c": 1.77}, "birefringence_at_long_wavelengths": 0.103, "birefringence_at_589_nm": 0.112, "abbe_number": 34, "onset_of_direct_absorption_at_1_per_μm_eV": 4.78, "onset_above_band_gap_eV": 1.16, "onset_of_direct_absorption_at_10_per_μm_eV": 5.04, "direct_absorption_at_589_nm_per_μm": 0, "efficiency_of_an_ideal_solar_cell_0.5_μm_thick_by_direct_absorption_percent": 0.0}, "structure": {"cell": {"a": 4.705, "c": 15.328}, "sites": [["Rb", "4e", 0, 0, 0.3788], ["Hg", "2a", 0, 0, 0], ["Cl", "4e", 0, 0, 0.1646], ["F", "4c", 0, 0.5, 0]], "relaxed_in": "r²SCAN+rVV10", "starting_structure": "a calculated one, made by putting other elements into a structure from the Materials Project or the Crystallography Open Database and relaxing it with the learned potential PET-OMat"}, "ground_state": {"method": "r²SCAN+rVV10", "program": "dft", "energy_above_hull_meV_per_atom": 0, "magnetic_order": "none"}, "notes_on_the_results": {"notes": ["Every transition is moved up by 0.96 eV, which makes the least direct gap 4.72 eV, as in HSE06. The band gap in HSE06 is 3.62 eV, and without phonons nothing is absorbed between the two.", "The transition across r²SCAN+rVV10's least direct gap, at Γ, is weak: its Kane energy 2|p|²/m is 0.88 eV, as a mean over polarisations (1.3 across c and 0.00 along c). That is summed over the 2 transitions within about 0.03 eV of the lowest. The first transition at that point whose mean Kane energy is 1 eV or more lies 0.44 eV higher.", "Some polarisation reaches 1 per μm at 4.75 eV, and at 5.02 eV all of them do, a spread of 0.27 eV. By axis, it is first reached at 4.75 eV across c and 5.02 eV along c.", "Up to 12 eV, the mean ε₂, smoothed by 0.1 eV, has 5 peaks, of which the lowest in energy and the most prominent are 1.9 at 5.2 eV, 2.0 at 6.3 eV, 2.7 at 10.0 eV and 2.6 at 11.3 eV.", "Spin–orbit coupling, which is left out, narrows the band gap by 0.06 eV, but hardly changes the least direct one."]}, "run_times": {"this_property": ["HSE06 single point with band energies (7 atoms, 75 k-points, bands at 5 k-points): 11 s on 16 vCPUs (AMD EPYC).", "r²SCAN+rVV10 single point with independent-particle optics (7 atoms, 100 k-points, 50-point k-mesh for the optics, 65 bands, k·p interpolation between the k-points): 25 s on 4 vCPUs (AMD EPYC).", "r²SCAN+rVV10 single point with independent-particle optics (7 atoms, 100 k-points, 1 k-point for the optics, 17 empty bands): 12 s on 4 vCPUs (AMD EPYC).", "Together these used 5.4 vCPU-minutes."]}}